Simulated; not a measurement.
{"formula": "MnPd5Al", "space_group": "P4/mmm", "property": "Bader charges", "method": {"name": "r²SCAN, with Bader's analysis of the density", "program": "our DFT code", "known_error": "In our tests on over 100 crystals, our DFT code's and VASP's mean charges of an element differed by 0.01 e in the median, and by about 0.3 e at most, in perchlorates, where our DFT code's match a calculation with all the electrons."}, "notes": ["Sites are numbered by element in the order of the structure's list, and are given only where an element's atoms differ by 0.05 e or more.", "A Bader charge is not an oxidation state: in a salt it's usually smaller, and in an alloy it also counts how the atoms share the space.", "Our own script averages the atoms' charges, and gives any maximum of the density on a bond between two like atoms of a non-metal or metalloid to those atoms.", "Electrons between the atoms, as in an electride, count as an atom's unless the density has a maximum there.", "The remaining notes are on the crystal's structure and ground state.", "r²SCAN can give a metal moments that are too large, or that the real one lacks, and can choose the wrong order."], "values": {"mean_charges_e": {"Mn": 0.97, "Pd": -0.6, "Al": 2.01}, "charges_of_unlike_sites_e": {"Pd1": -0.33, "Pd2": -0.66}, "mean_basin_volumes_Å3": {"Mn": 11.2, "Pd": 18.3, "Al": 5.4}}, "structure": {"cell": {"a": 3.99, "c": 6.785}, "sites": [["Mn", "1a", 0, 0, 0], ["Pd", "1c", 0.5, 0.5, 0], ["Pd", "4i", 0, 0.5, 0.2819], ["Al", "1d", 0.5, 0.5, 0.5]], "relaxed_in": "r²SCAN", "starting_structure": "a calculated one from the Alexandria database"}, "ground_state": {"method": "r²SCAN", "program": "our DFT code", "energy_above_hull_meV_per_atom": 88, "magnetic_order": "antiferromagnetic"}, "run_times": {"this_property": ["Our DFT code, r²SCAN single point with Bader charges (14 atoms, 400 k-points, spin-polarised): 31 s on 16 vCPUs (Intel Xeon)."]}}